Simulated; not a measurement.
{"formula": "Y6Ag5Sb", "space_group": "Immm", "property": "relaxed structure and formation energy", "method": {"name": "r²SCAN", "program": "dft", "known_error": "On alloys and other crystals with few anions or none in our tests, it missed measured formation enthalpies by 0.05 eV per atom and volumes by 1.5% on average. Its competing phases and elements may have used any of our builds. Put on one zero, their energies agreed within 0.13 meV per atom in nine of ten, but about one magnetic run in fifty ended in another state."}, "notes": ["A learned potential took the relaxation's first steps, and DFT finished it. No distortion of lower symmetry was looked for, except any that an order of spins or orbitals brings, so the crystal may be unstable against one.", "The values with spin–orbit coupling rest on a further run, with no atom moved. All the others leave it out.", "The hull is built from a list of measured and predicted phases of these elements, in the same method. Most of those were relaxed by a learned potential and then loosely by DFT, which in a few left the potential's cell as it was.", "In our tests the cohesive energies of 22 transition metals missed by 0.4 eV per atom on average, and a compound carries its elements' errors in proportion.", "The states at the Fermi level are averaged over about 0.1 eV.", "A label such as Y1 counts that element's sites, in the structure's order.", "The formation energy is relative to hcp Y (ferromagnetic in r²SCAN, unlike the real metal; the moments lower that metal by about 40 meV per Y atom), fcc Ag and rhombohedral Sb.", "Our list of phases has no other structure of this formula, so none was compared."], "structure": {"cell": {"a": 5.134, "b": 7.285, "c": 15.657}, "sites": [["Y", "4g", 0, 0.2452, 0], ["Y", "8l", 0, 0.2518, 0.3314], ["Ag", "2b", 0, 0.5, 0.5], ["Ag", "4i", 0, 0, 0.1662], ["Ag", "4j", 0.5, 0, 0.3229], ["Sb", "2c", 0.5, 0.5, 0]], "relaxed_in": "r²SCAN", "before_relaxation": {"source": "a calculated one from the Alexandria database", "space_group": "Immm", "cell": {"a": 5.172, "b": 7.323, "c": 15.673}, "sites": [["Y", "4g", 0, 0.2466, 0], ["Y", "8l", 0, 0.2519, 0.3317], ["Ag", "2b", 0, 0.5, 0.5], ["Ag", "4i", 0, 0, 0.1659], ["Ag", "4j", 0.5, 0, 0.3256], ["Sb", "2c", 0.5, 0.5, 0]]}}, "values": {"formation_energy_eV_per_atom": -0.451, "energy_above_hull_meV_per_atom": 51, "cohesive_energy_eV_per_atom": 3.92, "band_gap_eV": 0.0, "states_at_fermi_level_per_eV_per_atom": 0.7, "unenhanced_sommerfeld_coefficient_mJ_per_K2_per_mol_of_atoms": 1.65, "density_g_per_cm3": 6.77, "volume_Å3_per_atom": 24.4, "magnetic_order": "none", "formation_energy_with_spin_orbit_eV_per_atom": -0.453, "band_gap_with_spin_orbit_eV": 0.0, "states_at_fermi_level_with_spin_orbit_per_eV_per_atom": 0.69, "dimensions_of_bonding": 3, "is_polar": false, "nearest_neighbours_Å": {"Y–Ag": 3.02, "Y–Sb": 3.17}, "neighbours": {"Y1": "6 Ag (2 at 3.13, 2 at 3.16 and 2 at 3.34 Å), 2 Sb at 3.17 Å and 6 Y (1 at 3.57, 4 at 3.68 and 1 at 3.71 Å)", "Y2": "7 Ag at 3.02 to 3.20 Å, 1 Sb at 3.21 Å and 6 Y (3 at 3.62, 1 at 3.67 and 2 at 3.68 Å)", "Ag1": "8 Y (4 at 3.13 and 4 at 3.20 Å), 2 Sb at 3.64 Å and 4 Ag at 3.66 Å", "Ag2": "8 Y (4 at 3.14, 2 at 3.16 and 2 at 3.17 Å) and 6 Ag (2 at 3.55, 2 at 3.65 and 2 at 3.66 Å)", "Ag3": "8 Y (2 at 3.02, 4 at 3.16 and 2 at 3.34 Å) and 4 Ag (2 at 3.55 and 2 at 3.65 Å)", "Sb": "8 Y (4 at 3.17 and 4 at 3.21 Å) and 2 Ag at 3.64 Å"}, "lowest_mixture_of_other_formulas": [{"formula": "YAg", "space_group": "Pm-3m", "share_of_atoms": 0.833, "formation_energy_eV_per_atom": -0.323, "structure_is_from": "the Materials Project"}, {"formula": "YSb", "space_group": "Fm-3m", "share_of_atoms": 0.167, "formation_energy_eV_per_atom": -1.399, "structure_is_from": "the Materials Project"}], "energy_above_that_mixture_meV_per_atom": 51}, "notes_on_the_results": {"notes": ["No lower state came from starting with parallel or opposed spins."]}, "run_times": {"relaxation_and_ground_state": ["The learned potential PET-MAD, first guess at the structure, which DFT may not use (12 atoms): 11 s on 4 vCPUs (Intel Xeon).", "r²SCAN single point, 7 runs (12 atoms): from 11 s (128 k-points, light settings) to 32 s (135 k-points, spin-polarised, light settings) on 4 vCPUs (AMD EPYC), summing to 2.5 min.", "r²SCAN single point, 5 runs: from 12 s (12 atoms, 320 k-points) to 27 s (24 atoms, 64 k-points, spin-polarised, light settings) on 16 vCPUs (AMD EPYC), summing to 1.7 min.", "r²SCAN relaxation, 2 runs (12 atoms, 4 steps): 11 s (135 k-points) and 17 s (320 k-points) on 16 vCPUs (AMD EPYC).", "r²SCAN single point with band energies (12 atoms, 160 k-points, bands at 162 k-points): 14 s on 16 vCPUs (AMD EPYC).", "r²SCAN single point with density of states (12 atoms, 72 k-points, 576-point k-mesh for the density of states): 18 s on 16 vCPUs (AMD EPYC).", "r²SCAN+SOC single point with density of states (12 atoms, 72 k-points, 576-point k-mesh for the density of states): 51 s on 16 vCPUs (AMD EPYC).", "Together these used 68 vCPU-minutes."]}}